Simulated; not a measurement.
{"formula": "Ca3AsP", "space_group": "C2/c", "property": "refractive index and optical absorption", "method": {"name": "r²SCAN+rVV10 by independent particles, moved to HSE06's gap, without excitons, local fields, phonons or spin–orbit coupling", "program": "dft", "known_error": "In our tests on 54 crystals with direct gaps over 1.2 eV, it missed the refractive index measured below the gap by 3% on average, while Abbe numbers were about a quarter too high, and absorption near the edge was often only half the measured."}, "notes": ["The onsets share the error of HSE06's gap. In our tests on 150 semiconductors to which it gave 1 to 4 eV, HSE06 missed the measured gap by 0.3 eV on average, and was up to about 1 eV too narrow in ionic ones.", "The remaining notes are on the crystal's structure and ground state.", "The gap in r²SCAN+rVV10 is typically 20 to 30% too narrow, by our tests."], "caution": "Some of these results are doubtful; see the notes after them.", "values": {"refractive_index_at_long_wavelengths": 2.65, "electronic_permittivity": 7.03, "refractive_index_at_589_nm": 3.22, "refractive_index_at_589_nm_by_polarisation": {"at 47° from a": 3.14, "at 42° from c": 3.25, "along b": 3.26}, "birefringence_at_long_wavelengths": 0.036, "birefringence_at_589_nm": 0.114, "abbe_number": null, "onset_of_direct_absorption_at_1_per_μm_eV": 2.09, "onset_above_band_gap_eV": 0.29, "onset_of_direct_absorption_at_10_per_μm_eV": 2.39, "direct_absorption_at_589_nm_per_μm": 1.1, "efficiency_of_an_ideal_solar_cell_0.5_μm_thick_by_direct_absorption_percent": 20.0}, "structure": {"cell": {"a": 14.839, "b": 10.415, "c": 7.48, "beta": 94.96}, "sites": [["Ca", "8f", 0.0839, 0.1313, 0.1084], ["Ca", "8f", 0.1187, 0.4657, 0.9621], ["Ca", "8f", 0.181, 0.1611, 0.6348], ["As", "4e", 0, 0.3577, 0.25], ["As", "4e", 0, 0.8913, 0.25], ["P", "8f", 0.2466, 0.4108, 0.7067]], "relaxed_in": "r²SCAN+rVV10", "starting_structure": "a calculated one from the Alexandria database"}, "ground_state": {"method": "r²SCAN+rVV10", "program": "dft", "energy_above_hull_meV_per_atom": 107, "magnetic_order": "none"}, "notes_on_the_results": {"notes": ["Every transition is moved up by 0.26 eV, which makes the least direct gap 1.80 eV, as in HSE06. That is also its band gap.", "The transition across r²SCAN+rVV10's least direct gap, at Γ, is weak: its Kane energy 2|p|²/m is 0.72 eV, as a mean over polarisations. The first transition at that point whose mean Kane energy is 1 eV or more lies 0.84 eV higher.", "Some polarisation reaches 1 per μm at 1.86 eV, and at 2.18 eV all of them do, a spread of 0.32 eV. The first polarisation lies at 19° from a and the last along b, 90° apart.", "Up to 9 eV, the mean ε₂, smoothed by 0.1 eV, has a peak of 11 at 3.4 eV.", "Light of 589 nm lies above the direct gap, so the index there is the real part of a complex one, which we haven't tested and which can change fast with the wavelength. The mean index rises by 0.5209 from 656 to 486 nm, for an Abbe number of 4.3, which doesn't count, since the crystal absorbs at or near those wavelengths.", "Sunlight (AM1.5G) offers 19.7 mA/cm² above the band gap of 1.80 eV, of which a film 500 nm thick on a mirror, with no reflection at its front, absorbs 14.6. With only the radiative loss of a perfect absorber with that gap, a film's efficiency would be 20.0%.", "The remaining notes are on the crystal's structure and ground state.", "Another structure of this formula, one from Alexandria in space group P2_1/c, lies 71 meV per atom below the crystal."]}, "run_times": {"this_property": ["HSE06 single point with band energies (20 atoms, 3×3×3 k-mesh, bands at 6 k-points): 28 s on 32 vCPUs (AMD EPYC).", "r²SCAN+rVV10 single point with independent-particle optics (20 atoms, 30 k-points, 15-point k-mesh for the optics, 262 bands, k·p interpolation between the k-points): 67 s on 16 vCPUs (Intel Xeon).", "r²SCAN+rVV10 single point with independent-particle optics (20 atoms, 30 k-points, 1 k-point for the optics, 97 empty bands): 24 s on 16 vCPUs (Intel Xeon).", "Together these used 39 vCPU-minutes."]}}